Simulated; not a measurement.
{"material": "amorphous SnO₂", "defect": "Ge in place of Sn", "method": "These results are calculated by density functional theory, in the hybrid HSE06 unless a key names another functional. The film is modelled by 6 periodic cells, with no surface, which were chosen from 8 for a low energy and a wide gap. First the learned potential PET-MAD-S 1.6 quenched them from the melt at about 60 K/ps, with springs to keep hot anions from pairing. r²SCAN then aged each by keeping whichever of over 100 local disturbances lowered it, and r²SCAN+rVV10 relaxed it to zero stress. Plain r²SCAN then relaxed its atoms once more. Each site is a random Sn atom of a cell. The film only relaxes about the defect, and isn't melted or annealed with it, so an impurity that was there during growth may be bonded otherwise. Our plane-wave PAW DFT code relaxed each charge at fixed volume and spin, first in r²SCAN (500 eV) from distorted starts and from the neighbouring charges' structures, and then in HSE06 (450 eV) from the best of those, at the k-point (¼, ¼, ¼), with Γ too for the band edges. Spin–orbit coupling and zero-point motion are left out. Charged cells have Kumagai and Oba's correction, and vertical levels that of Gake et al., both in our own code, with the film's dielectric constants from perturbation theory in r²SCAN, at Γ in one to three of its cells.", "known_error": "In our tests, mostly on vacancies, H and main-group guests in oxides and nitrides, a site's thermodynamic level in HSE06 moved by 0.05 eV in VASP at the same structures (root mean square), by 0.2 in a cell four times as large, and by 0.2 with 60% more starts, which moved a mean of six sites by 0.1. Most hardly moved, and a few by 1 eV or more. Those starts moved HSE06's vertical levels by 0.4 eV, and formation energies in both HSE06 and r²SCAN by 0.2, apart from two sites in Si₃N₄. Where we compared them, HSE06's gaps of such cells lay from about 1.5 eV under measured ones (SiO₂ and AlN) to about 1 over (Nb₂O₅), so whether a level near an edge is in a real film's gap isn't settled.", "check_against_measurements": "In HSE06, eleven vertical levels in amorphous oxides were 0.9 eV from measured absorption, photoemission and detrapping energies (root mean square), which misses our bar of 0.6, though an absorption also has the attraction that these leave out. The error in a change was 1.2 eV, against 2.1 for predicting none. HSE06's thermodynamic levels in two silicate glasses failed against redox potentials in melts: under 80% of pairs were in order, and changes were worse than predicting none. A melt compensates each charge and these cells don't, and the errors follow the defect's charge, by about 1 eV for each unit.", "definitions": "A level is the Fermi level at which two relaxed charges are equal in energy, whatever barrier lies between them. A vertical level keeps the atoms of its first charge, and has no attraction between electron and hole. Each method's edges are its own highest filled and lowest empty levels of the same cell with nothing added. They can be tail states, and they and the film's own traps can lie on the miscoordinated atoms that a fast quench leaves. U is the level at which a charge gains an electron less that at which it loses one. It is given only at sites where every carrier is on or beside the defect, and the spin on the Ge changes in both steps with no bond between anions made or broken, so its mean needn't be the difference of the mean levels. A carrier counts as spread if under about half of it lies in a sphere of 15 atoms' volume. So small a cell can't hold a shallow, hydrogen-like state. A state with no unpaired electron is spin-restricted. Each method has its own state of each charge, which is the lowest that it found, except that one with a spread carrier has to be 0.7 eV lower to count, and one with a carrier trapped elsewhere 0.5 eV. Charges that weren't tried can be lower, as the film itself can trap further carriers. A bond is any contact within 0.45 Å of the covalent radii's sum that no third atom bridges at over 80°. Formation energies have the Fermi level at the method's own valence edge, and exchange atoms with Ge and grey Sn. They leave out what the glass itself gained, where undoing the defect shows a gain. If the Ge held all the change, its formal valence would be the charge plus 4. An atom's spin or share is that in its Voronoi cell.", "charges_tried": ["+1", "0", "−1", "−2"], "site": "1 of 6", "place_angstrom": [9.46, 1.25, 9.55], "bonds_of_the_Sn_that_was_there_in_r2scan": "O at 2.03, O at 2.04, O at 2.04, O at 2.05, O at 2.08, O at 2.15 Å", "the_host_cells_atoms_by_number_of_bonds_in_r2scan": {"O": {"2": 5, "3": 62, "4": 3}, "Sn": {"5": 4, "6": 29, "7": 2}}, "structure_before_relaxing_made_from_the_r2scan_host": {"lattice_angstrom": [[10.602, -0.053, 0.239], [-0.054, 11.12, -0.264], [0.242, -0.263, 10.924]], "positions_angstrom": {"O1": [1.65, 2.74, 5.68], "O2": [2.66, 5.49, 4.96], "O3": [7.41, 0.37, 5.89], "O4": [7.92, 1.94, 10.71], "O5": [7.89, 7.02, 9.37], "O6": [4.14, 10.23, 9.63], "O7": [2.91, 3.25, 3.35], "O8": [1.44, 6.96, 2.18], "O9": [3.65, 5.37, 1.95], "O10": [7.03, 9.07, 6.51], "O11": [3.47, 8.07, 3.47], "O12": [10.65, 2.33, 10.8], "O13": [3.92, 4.09, 7.29], "O14": [6.04, 5.16, 8.95], "O15": [4.78, 7.56, 8.81], "O16": [5.11, 10.48, 3.61], "O17": [9.92, 7.52, 5.98], "O18": [1.2, 3.6, 8.35], "O19": [5.1, 0.08, 7.73], "O20": [2.6, 2.43, 0.7], "O21": [1.76, 8.04, 5.67], "O22": [6.8, 9.24, 9.36], "O23": [4.66, 9.25, 1.39], "O24": [6.0, 4.23, 0.2], "O25": [6.29, 0.24, 0.86], "O26": [1.23, 9.69, 3.37], "O27": [10.28, 8.67, 0.26], "O28": [3.11, 0.75, 3.04], "O29": [4.24, 9.07, 6.22], "O30": [2.21, -0.26, 6.39], "O31": [0.73, 4.78, 10.64], "O32": [10.18, 0.69, 7.74], "O33": [8.98, 3.09, 8.54], "O34": [6.59, 1.6, 3.68], "O35": [6.72, 6.08, 1.84], "O36": [3.02, 1.63, 8.25], "O37": [5.17, 6.5, 6.67], "O38": [0.28, 1.32, 3.95], "O39": [4.67, 1.36, 5.63], "O40": [7.97, 6.03, 4.22], "O41": [9.54, 6.23, 1.57], "O42": [0.48, 0.4, 1.63], "O43": [7.64, 8.59, 0.93], "O44": [5.81, 3.66, 4.88], "O45": [5.17, 2.55, 1.91], "O46": [4.93, 7.05, 0.31], "O47": [6.6, 2.84, 7.31], "O48": [5.47, 1.95, 9.53], "O49": [8.61, 4.67, 10.46], "O50": [2.73, 6.84, 10.25], "O51": [7.82, 0.35, 8.64], "O52": [9.52, 8.58, 3.3], "O53": [3.47, 4.07, 9.98], "O54": [8.45, 3.22, 2.33], "O55": [2.49, 6.27, 7.48], "O56": [9.6, 10.63, 10.35], "O57": [7.67, 5.95, 6.82], "O58": [8.22, 11.07, 2.39], "O59": [10.66, 5.15, 7.08], "O60": [10.64, 6.65, 9.26], "O61": [1.75, 9.07, 8.59], "O62": [0.66, 3.79, 2.19], "O63": [6.53, 8.31, 3.24], "O64": [2.26, 9.52, 0.71], "O65": [1.62, 0.42, 9.66], "O66": [8.85, 3.56, 5.44], "O67": [9.93, 10.46, 5.32], "O68": [9.52, 8.97, 8.14], "O69": [0.2, 5.81, 4.02], "O70": [4.99, 6.31, 4.19], "Sn71": [1.95, 5.13, 3.09], "Sn72": [6.92, 5.88, 10.75], "Sn73": [9.34, 5.52, 5.63], "Sn74": [7.15, 1.9, 1.73], "Sn75": [8.64, 10.34, 6.86], "Sn76": [3.64, 7.3, 5.5], "Sn77": [6.51, 9.97, 2.09], "Sn78": [0.96, 10.14, 10.61], "Sn79": [3.13, 9.88, 2.65], "Sn80": [7.07, 3.28, 9.33], "Sn81": [10.19, 4.69, 9.04], "Sn82": [4.15, 3.81, 0.77], "Sn83": [4.93, 7.07, 2.36], "Sn84": [4.71, 2.22, 7.49], "Sn85": [6.59, 7.56, 7.84], "Sn86": [0.79, 0.98, 5.91], "Sn87": [2.92, 10.64, 7.94], "Sn88": [4.02, 8.39, 10.51], "Sn89": [3.98, 5.65, 8.75], "Sn90": [5.54, 10.44, 5.61], "Sn91": [6.33, 5.49, 5.34], "Sn92": [4.56, 2.13, 3.8], "Sn93": [0.55, 7.86, 4.03], "Sn94": [9.67, 4.19, 1.18], "Sn95": [8.71, 8.8, 10.06], "Sn96": [9.99, 10.62, 3.24], "Sn97": [6.08, -0.03, 9.67], "Sn98": [1.54, 1.96, 2.46], "Sn99": [2.0, 2.49, 9.81], "Sn100": [8.16, 7.27, 2.6], "Sn101": [7.34, 2.36, 5.42], "Sn102": [0.69, 6.99, 0.25], "Sn103": [2.0, 4.42, 6.6], "Sn104": [0.64, 7.77, 7.4], "Ge105": [9.46, 1.25, 9.55]}}, "gap_in_hse06_ev": 2.41, "gap_in_r2scan_ev": 1.31, "levels": [{"charges": "+1/0", "above_valence_edge_in_hse06_ev": 0.6, "below_conduction_edge_in_hse06_ev": 1.81, "above_valence_edge_in_r2scan_ev": -0.17, "notes_on_hse06": ["Here the spin changes on the atoms beside the Ge, and hardly on the Ge itself."]}, {"charges": "0/−1", "above_valence_edge_in_hse06_ev": null, "below_conduction_edge_in_hse06_ev": null, "notes_on_hse06": ["Here there is no value, as a carrier is spread over the cell at charge −1."]}, {"charges": "−1/−2", "above_valence_edge_in_hse06_ev": null, "below_conduction_edge_in_hse06_ev": null, "notes_on_hse06": ["Here there is no value, as a carrier is spread over the cell at charge −1 and −2."]}], "vertical_levels": [{"from_charge": "+1", "to_charge": "0", "above_valence_edge_in_hse06_ev": 2.25, "below_conduction_edge_in_hse06_ev": 0.16}], "states_in_hse06": [{"charge": "+1", "unpaired_electrons": 1, "carriers": "on or beside the defect", "lowest_of_the_charges_tried_at_fermi_levels": "below 0.60 eV", "formation_energy_in_r2scan_ev": 0.44, "correction_included_in_hse06_ev": 0.01, "bonds_of_the_added_Ge": "O at 1.81, O at 1.85, O at 1.85, O at 1.86, O at 1.92 Å", "atoms_with_most_spin": [{"atom": "O33", "spin": 0.71, "from_the_added_atom_angstrom": 2.7, "bonds": "Sn at 2.05, Sn at 2.05 Å"}, {"atom": "O49", "spin": 0.27, "from_the_added_atom_angstrom": 3.7, "bonds": "Sn at 2.11, Sn at 2.17, Sn at 2.19, Sn at 2.50 Å"}], "other_minima": [{"uncorrected_energy_over_this_in_hse06_ev": -0.29, "unpaired_electrons": 1, "carriers": "some trapped elsewhere in the film"}, {"uncorrected_energy_over_this_in_hse06_ev": 0.42, "unpaired_electrons": 1}], "unpaired_electrons_tried_in_either_method": [1], "starts": {"HSE06": 4, "r²SCAN": 15}, "largest_force_ev_per_angstrom": 0.031, "relaxed_positions_of_atoms_that_moved_over_0.15_angstrom": {"O4": [8.0, 1.97, 10.57], "O12": [10.53, 2.27, 10.56], "O20": [2.47, 2.54, 0.7], "O30": [2.1, -0.26, 6.5], "O32": [10.1, 0.88, 7.98], "O33": [8.83, 3.45, 8.5], "O45": [5.02, 2.53, 1.86], "O58": [8.24, 11.0, 2.59], "O65": [1.76, 0.37, 9.78], "O67": [9.91, 10.58, 5.48], "Sn74": [6.99, 2.09, 1.6], "Sn86": [0.73, 1.04, 6.07], "Ge105": [9.37, 1.11, 9.67]}}, {"charge": "0", "unpaired_electrons": 0, "lowest_of_the_charges_tried_at_fermi_levels": "above 0.60 eV", "formation_energy_in_r2scan_ev": 0.27, "bonds_of_the_added_Ge": "O at 1.88, O at 1.88, O at 1.90, O at 1.92, O at 1.92, O at 2.01 Å", "unpaired_electrons_tried_in_either_method": [0], "starts": {"HSE06": 2, "r²SCAN": 8}, "largest_force_ev_per_angstrom": 0.024, "relaxed_positions_of_atoms_that_moved_over_0.15_angstrom": {"O12": [10.57, 2.25, 10.62], "O32": [10.21, 0.71, 7.96], "O56": [9.61, 10.75, 10.25], "O65": [1.81, 0.37, 9.79], "Sn74": [7.05, 2.01, 1.66]}}, {"charge": "−1", "unpaired_electrons": 1, "carriers": "some spread over the cell", "bonds_of_the_added_Ge": "O at 1.88, O at 1.89, O at 1.90, O at 1.92, O at 1.92, O at 2.00 Å", "atoms_with_most_spin": [{"atom": "Sn85", "spin": 0.03, "from_the_added_atom_angstrom": 5.7, "bonds": "O at 2.05, O at 2.06, O at 2.08, O at 2.14, O at 2.17, O at 2.28 Å"}], "unpaired_electrons_tried_in_either_method": [1], "starts": {"HSE06": 2, "r²SCAN": 9}, "largest_force_ev_per_angstrom": 0.024, "relaxed_positions_of_atoms_that_moved_over_0.15_angstrom": {"O12": [10.58, 2.24, 10.62], "O32": [10.2, 0.71, 7.95], "O65": [1.81, 0.37, 9.78]}}, {"charge": "−2", "unpaired_electrons": 0, "carriers": "some spread over the cell", "bonds_of_the_added_Ge": "O at 1.88, O at 1.89, O at 1.90, O at 1.92, O at 1.92, O at 2.00 Å", "unpaired_electrons_tried_in_either_method": [0, 2], "starts": {"HSE06": 1, "r²SCAN": 18}, "largest_force_ev_per_angstrom": 0.024, "relaxed_positions_of_atoms_that_moved_over_0.15_angstrom": {"O12": [10.58, 2.24, 10.63], "O32": [10.21, 0.71, 7.95], "O65": [1.81, 0.38, 9.77]}}]}